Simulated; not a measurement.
{"fragment": "SiBrN(CH3)2", "formula": "SiC2H6NBr", "face": "C49-TiSi₂(021)", "about": "Part of a network of reactions for the thermal atomic layer deposition of TiSi2 on itself. The slab was cut from the crystal at rev-vdW-DF2's lattice (a = 3.537, b = 13.585, c = 3.572 Å), and is 8.6 Å thick, with its lowest 56% of atoms held and Si outermost. In rev-vdW-DF2 it had the lowest surface energy, by only 0.1%, of 34 endings of 9 low-index faces that aren't polar, each in its smallest cell, at chemical potentials midway between those of the film's equilibria with its two neighbouring solids. In rev-vdW-DF2's tests of this slab with Cl, CO and an adatom, a finer k-mesh than the energies' moved an energy of adsorption by up to 0.010 eV (0.7%), a wider cell (where the site was the same) by 0.01 eV (0.8%), and more held layers by 0.04 eV (3.3%), where the percentages are of those energies' mean size. By rev-vdW-DF2's static energies this ending would take up more Si even at the film's Si-poor limit, so a lone fragment here binds to a face that would probably be partly covered. The solid TiSi2 of a cycle's reactions is the usual form, against which this one's static energy is -0.015 eV an atom in rev-vdW-DF2. The film is taken to be this form of the crystal, though it may grow in another, or be amorphous.", "method": "Plane-wave PAW DFT. rev-vdW-DF2 made the structures and vibrations, from starts that learned potentials proposed, and r²SCAN+rVV10, optB88-vdW and RPBE are single points on those structures. optB88-vdW is close kin to rev-vdW-DF2, so their agreement shows little, and RPBE has no dispersion, so it binds large fragments too weakly. A star marks what is adsorbed. Each fragment is alone in its cell on a clean face, where a film that grows is crowded and rough. Energies are electronic, with no zero-point energy unless they say so. The slab is Ti30Si60, with its lowest 50 atoms held, in a cell of 1.36 nm² by 25 Å, with a dipole correction. Its k-mesh is 2×2 shifted for structures and 3×3 for energies, which are extrapolated from a Gaussian smearing of 0.2 eV. Each energy had a search for lower electronic states. rev-vdW-DF2's also tested for a magnet, and the other methods have spin only where it found one. Free molecules and solids were relaxed in rev-vdW-DF2 too, in cells and meshes of their own, and each method has one cutoff for them and the slab. Atoms count as bonded within 1.22 times the sum of their covalent radii plus 0.1 Å, and hollows of different stacking aren't told apart. Wavenumbers are with the slab held still, so by the reduced mass the stretch of a bond to one of its atoms is too low, by up to about half where that atom is much the lighter.", "search": "The learned potential PET-MAD relaxed 112 starts, which were made by docking it at random sites. It then tried 96 changes to the lowest. Another learned potential relaxed 144 more starts. DFT relaxed 5 of the proposed structures.", "known_errors": ["Against 9 binding energies of H, O and small molecules on Ru, Rh and Ir, derived from measurements, the mean absolute error was 0.33 eV (29% of the mean size) in rev-vdW-DF2, 0.49 (43%) in r²SCAN+rVV10, 0.33 (29%) in optB88-vdW and 0.29 (25%) in RPBE. In rev-vdW-DF2, all of them were too strong. RPBE's error is mostly that of NH₃ and two alkanes, which it binds too weakly or not at all. In rev-vdW-DF2, 7 differences between them of over 0.2 eV (0.61 on average) were 25% off, and 100% had the right sign. So rev-vdW-DF2 missed our pass mark (0.2 eV and 25%, with differences under 50% off and 85% right in sign). Trends between faces are barely tested. No measured case had a halogen, a precursor or a large ligand, or was on Mo or a compound.", "A random 75 early fragments were searched again, about three times as hard and from another seed. In rev-vdW-DF2 that found a state over 0.1 eV lower (3% of a mean formation energy) in 6 of them, by at most 0.8 eV. The larger ones among them had had about 50 to 65 starts on PET-MAD, where later ones have 112."], "first_starts_that_became_something_else_on_PET-MAD": {"SiN(CH3)2* + Br*": 20, "N(CH3)2* + Br* + Si*": 1}, "formation_energy_eV": {"reaction": "2 CH4(g) + NH3(g) + SiH4(g) + HBr(g) → SiBrN(CH3)2* + 5 H2(g)", "rev-vdW-DF2": -0.53, "r²SCAN+rVV10": -0.37, "optB88-vdW": -0.51, "RPBE": 1.08, "range": "1.61 eV, 259% of their mean size (0.16 eV without RPBE)", "signs": "differ, but only by RPBE's"}, "in_rev-vdW-DF2": {"bonded": "N to 1 Si; Si to 2 Si and 1 Ti", "bonds_to_the_slab_Å": {"N5–Si(s)": [2.0], "Si10–Si(s)": [2.37, 2.71], "Si10–Ti(s)": [2.52]}, "own_bonds_Å": {"C1–N5": 1.48, "N5–C6": 1.49, "N5–Si10": 1.89, "Si10–Br11": 2.28}, "bader_charge_e": -0.44, "bader_charges_e": {"C1": 0.28, "N5": -1.5, "C6": 0.27, "Si10": 0.97, "Br11": -0.64}, "work_function_eV": {"clean": 4.95, "with_it": 4.41}, "d_band_centre_of_the_bonded_atoms_when_clean_eV": 1.01, "largest_move_of_a_slab_atom_Å": 0.08, "wavenumbers_cm-1": "37 55 88 106 147 174 186 222 233 261 314 351 409 473 528 871 1001 1071 1096 1140 1203 1380 1407 1419 1426 1439 1445 2925 2930 2998 3010 3016 3021", "poses_and_their_eV_above_it_on_the_structures_mesh": [["N to 1 Si; Si to 2 Si and 1 Ti", 0.0], ["N to 1 Si; Si to 2 Si and 1 Ti", 0.04], ["N to 1 Si; Si to 2 Si and 1 Ti", 0.05], ["N to 1 Si; Si to 4 Si and 2 Ti", 0.2], ["Si to 2 Si and 1 Ti", 0.31]], "structure_Å": "C1 0.00 0.00 2.56; H2 0.16 0.57 3.49; H3 0.86 0.14 1.90; H4 -0.11 -1.07 2.80; N5 -1.23 0.49 1.90; C6 -2.40 0.25 2.78; H7 -2.51 -0.83 2.95; H8 -2.25 0.77 3.74; H9 -3.32 0.63 2.31; Si10 -1.17 2.21 1.13; Br11 -1.29 3.50 3.01; Si(s) -1.61 -0.24 0.08; Ti(s) -1.95 2.13 -1.26; Si(s) 0.74 2.36 -0.26"}, "run_times": ["a search for a fragment's poses with the learned potential PET-MAD (101 atoms): 1,340 s on 16 vCPUs (Intel Xeon).", "relaxations with a learned potential, and not DFT (101 atoms): 38 s on one shared H100.", "rev-vdW-DF2 relaxation of a slab, 6 runs (90 to 101 atoms): 52 to 282 s each on 16 vCPUs (AMD EPYC, Intel Xeon).", "rev-vdW-DF2 single point on a slab, with a search for lower electronic states, 3 runs (90 to 101 atoms): 31 to 370 s each on 16 vCPUs (AMD EPYC, Intel Xeon).", "r²SCAN+rVV10 single point on a slab, with a search for lower electronic states, 2 runs (90 to 101 atoms): 119 to 214 s each on 16 vCPUs (AMD EPYC).", "optB88-vdW single point on a slab, with a search for lower electronic states, 2 runs (90 to 101 atoms): 33 to 149 s each on 16 vCPUs (AMD EPYC, Intel Xeon).", "RPBE single point on a slab, with a search for lower electronic states, 2 runs (90 to 101 atoms): 44 to 81 s each on 16 vCPUs (AMD EPYC, Intel Xeon).", "rev-vdW-DF2 force constants of an adsorbate by finite differences in the DFT code, 2 runs (101 atoms): 903 to 1,847 s each on 16 vCPUs (Intel Xeon)."]}